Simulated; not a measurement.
{"material": "amorphous Nb₆₇Ti₃₃ oxide", "family": "optical oxide films and glasses", "design": {"base": "Nb", "second": "Ti", "second_percent": 33, "third": null, "third_percent": 0, "fourth": null, "fourth_percent": 0}, "nominal_atomic_percent": {"Nb": 20.09, "O": 70.01, "Ti": 9.9}, "method": "One cell of this glass, which learned potentials quenched from the melt and DFT then relaxed. One cell's values scatter about the glass's. Springs kept the hot anions from pairing. So fast a quench leaves more disorder than a real glass has, and the composition may really crystallise or unmix. VASP then calculated the cells in r²SCAN+rVV10 at one k-point, without spin. A cell counts as relaxed if no force is over 0.15 eV/Å. A learned potential proposes how the ions follow a strain or a field, and directions in which it slides are pinned. That can leave one cell's modulus a fifth too high. The moduli are Voigt's averages, an upper bound. Neighbours are counted within 1.32 times the cation's usual distance to its three nearest anions, and their means are over the cations. The mean bond length averages each kind of bond's median. The formation energy is from the elements' crystals and molecules, whose runs had their own cutoff and k-meshes, with no correction. The electrons' responses are plain r²SCAN's. The spectrum is of independent electrons on a finer mesh, with the empty bands raised by HSE06's shift. Tauc's line is fitted where α is 30,000 to 200,000 per cm, and no gap is given where it ends well below the cells' lowest transitions. The index is at 633 nm, from ε∞ in a finite field, with that spectrum's dispersion.", "check_against_measurements": {"summary": "Against measurements on dense films and bulk glasses of oxides and oxynitrides, this method's mean error, and its root-mean-square error in a change, were: density 1% low and 5% (45 cases); Young's modulus 18% low and 21% (29 cases); index 1% high and 3% (34 cases); dielectric constant κ 3% low and 37% (76 cases); Tauc gap 13% low and 23% (31 cases, and 1 with no value). Over amorphous materials of all sorts, they were 1% high and 2% for 50 bond lengths, and 1% high and 13% for 53 coordination numbers. No formation energy or thermal conductivity was compared.", "properties": {"density": {"bar": "met", "least_change_taken_as_resolved": "12%"}, "Young's modulus": {"bar": "missed, with an error in a change of 21% (23% among films), against a bar of 11% and 64% for predicting no change", "least_change_taken_as_resolved": "26%"}, "refractive index": {"bar": "missed, with an error in a change of 4.1% among films, against a bar of 3.5% and 19% for predicting no change", "least_change_taken_as_resolved": "7%"}, "dielectric constant κ": {"bar": "missed, with an error in a change of 37% (45% among films), against a bar of 15% and 90% for predicting no change", "least_change_taken_as_resolved": "57%"}, "Tauc gap": {"bar": "missed, with an error in a change of 23%, against a bar of 9% and 39% for predicting no change", "least_change_taken_as_resolved": "26%"}, "mean bond length": {"bar": "missed, with an error in a change of 2.7% among films, against a bar of 2% and 22% for predicting no change", "least_change_taken_as_resolved": "4%"}, "mean coordination number": {"bar": "missed, with an error in a change of 13% (15% among films), against a bar of 10% and 69% for predicting no change", "least_change_taken_as_resolved": "17%"}}}, "atoms_in_the_cell": {"Nb": 20, "O": 68, "Ti": 9}, "density_g_per_cm3": 4.182, "youngs_modulus_gpa": 68.204, "mean_coordination": 5.586, "mean_bond_length_angstrom": 1.961, "formation_energy_ev_per_atom": -2.966, "bulk_modulus_gpa": 49.734, "shear_modulus_gpa": 26.822, "failures": [], "structure_from_the_learned_potential": {"cubic_cell_side_angstrom": 11.057, "positions_angstrom": {"Nb": [[6.161, 2.319, 2.979], [2.293, 7.949, 3.47], [2.818, 0.249, 4.635], [0.296, 8.604, 10.361], [4.565, 5.319, 4.011], [2.661, 7.304, 7.792], [10.785, 5.514, 9.458], [7.449, 9.804, 7.56], [6.538, 7.706, 2.05], [0.893, 10.55, 7.2], [10.621, 9.116, 4.62], [7.907, 4.538, 1.898], [5.901, 7.604, 9.977], [3.382, 3.106, 7.075], [10.769, 6.096, 5.811], [6.137, 0.939, 5.882], [7.247, 4.076, 9.391], [0.347, 10.939, 1.777], [3.709, 3.885, 10.25], [1.189, 1.951, 9.907]], "O": [[1.108, 0.807, 0.34], [8.723, 5.407, 5.794], [6.833, 4.232, 7.484], [0.664, 9.267, 2.873], [4.853, 7.955, 0.654], [6.158, 4.305, 3.014], [7.326, 4.828, 0.213], [8.69, 3.31, 4.116], [10.739, 1.056, 6.999], [9.716, 4.176, 1.835], [0.907, 4.118, 9.818], [2.759, 2.818, 0.42], [0.046, 4.53, 5.012], [10.46, 6.113, 7.7], [4.584, 1.867, 2.224], [3.485, 4.241, 3.004], [10.453, 2.01, 9.435], [7.433, 2.539, 1.689], [2.2, 8.989, 7.286], [9.552, 3.285, 6.945], [2.388, 7.172, 1.818], [1.126, 10.26, 5.137], [6.847, 0.707, 3.839], [4.429, 7.044, 7.046], [10.323, 9.57, 6.403], [6.005, 10.941, 7.581], [1.94, 0.573, 2.771], [5.483, 3.465, 10.201], [7.364, 10.276, 5.666], [3.915, 4.637, 8.253], [10.489, 9.754, 0.535], [7.827, 1.73, 6.576], [7.569, 7.905, 6.903], [10.972, 1.862, 4.493], [7.229, 7.475, 0.265], [4.177, 4.452, 5.855], [9.299, 9.986, 3.579], [2.001, 8.943, 11.028], [6.763, 9.597, 2.091], [0.779, 7.477, 4.665], [9.53, 7.48, 4.931], [4.781, 1.943, 6.93], [1.626, 6.259, 6.697], [1.56, 3.233, 6.748], [10.118, 1.154, 2.126], [1.526, 6.941, 9.403], [5.166, 6.7, 2.821], [2.393, 0.634, 6.483], [1.005, 3.156, 2.48], [6.694, 9.027, 9.172], [10.405, 6.937, 10.671], [6.154, 5.836, 5.378], [0.07, 9.388, 8.759], [2.903, 2.557, 8.955], [3.501, 5.588, 10.942], [7.056, 8.191, 4.074], [7.863, 6.346, 2.52], [2.975, 2.123, 4.392], [6.228, 2.768, 5.017], [3.255, 9.466, 3.697], [9.092, 4.734, 9.492], [6.154, 6.024, 8.998], [8.754, 10.879, 8.316], [3.992, 7.784, 9.433], [1.455, 0.484, 8.813], [7.832, 2.372, 9.229], [3.269, 6.639, 4.448], [4.648, 0.048, 5.034]], "Ti": [[7.964, 3.557, 5.754], [10.353, 2.791, 2.991], [11.05, 2.708, 6.021], [5.33, 5.494, 7.119], [7.492, 10.005, 3.727], [9.175, 1.625, 8.084], [7.694, 6.969, 5.409], [2.697, 2.559, 2.533], [3.147, 7.435, 0.084]]}}, "structure_relaxed_by_dft": {"cubic_cell_side_angstrom": 11.027, "positions_angstrom": {"Nb": [[6.125, 2.297, 3.038], [2.324, 7.967, 3.433], [2.775, 0.32, 4.664], [0.28, 8.605, 10.345], [4.503, 5.29, 3.989], [2.676, 7.35, 7.747], [10.804, 5.503, 9.425], [7.533, 9.713, 7.542], [6.502, 7.662, 2.034], [0.846, 10.511, 7.25], [10.587, 9.125, 4.597], [7.873, 4.479, 1.923], [5.89, 7.534, 9.928], [3.247, 2.801, 6.742], [10.763, 6.106, 5.769], [6.137, 0.894, 5.948], [7.259, 4.09, 9.37], [0.359, 10.977, 1.779], [3.722, 3.862, 10.011], [1.213, 1.966, 9.873]], "O": [[1.212, 0.879, 0.41], [8.704, 5.387, 5.751], [6.824, 4.198, 7.419], [0.705, 9.345, 2.864], [4.852, 7.905, 0.614], [6.082, 4.272, 3.029], [7.28, 4.767, 0.224], [8.611, 3.325, 4.058], [10.712, 1.063, 6.987], [9.676, 4.163, 1.816], [0.964, 4.123, 9.816], [2.796, 2.869, 0.388], [0.047, 4.539, 4.954], [10.452, 6.064, 7.668], [4.491, 1.812, 2.406], [3.427, 4.233, 2.931], [10.444, 2.047, 9.406], [7.354, 2.493, 1.703], [2.268, 9.06, 7.243], [9.507, 3.306, 6.954], [2.412, 7.192, 1.768], [1.143, 10.279, 5.18], [6.815, 0.681, 3.885], [4.399, 6.929, 7.035], [10.231, 9.566, 6.37], [6.082, 10.854, 7.625], [1.982, 0.754, 2.873], [5.471, 3.414, 10.081], [7.344, 10.194, 5.665], [3.831, 4.456, 8.075], [10.479, 9.841, 0.497], [7.861, 1.695, 6.545], [7.594, 7.826, 6.862], [10.991, 1.907, 4.517], [7.21, 7.383, 0.26], [4.129, 4.349, 5.727], [9.264, 9.962, 3.548], [1.989, 8.934, 10.953], [6.724, 9.565, 2.066], [0.783, 7.509, 4.584], [9.516, 7.47, 4.887], [4.851, 1.924, 7.038], [1.593, 6.359, 6.633], [1.415, 3.361, 6.994], [10.106, 1.199, 2.169], [1.571, 6.918, 9.361], [5.118, 6.689, 2.797], [2.372, 0.767, 6.574], [0.998, 3.23, 2.47], [6.775, 8.905, 9.126], [10.433, 6.92, 10.667], [6.094, 5.793, 5.347], [0.043, 9.236, 8.659], [2.862, 2.406, 8.893], [3.551, 5.565, 10.753], [7.016, 8.158, 4.043], [7.809, 6.285, 2.554], [2.978, 2.259, 4.777], [6.223, 2.74, 5.053], [3.259, 9.493, 3.692], [9.087, 4.743, 9.47], [6.09, 5.925, 8.967], [8.793, 10.832, 8.346], [4.003, 7.851, 9.368], [1.333, 0.377, 8.878], [7.812, 2.368, 9.211], [3.241, 6.643, 4.44], [4.596, 0.095, 5.093]], "Ti": [[7.931, 3.537, 5.766], [10.341, 2.839, 3.069], [11.026, 2.753, 6.09], [5.24, 5.325, 7.069], [7.444, 9.966, 3.704], [9.147, 1.603, 8.098], [7.654, 6.902, 5.36], [2.672, 2.641, 2.284], [3.134, 7.385, 0.018]]}}, "run_times": ["melt and quench on the learned potential PET-MAD-S 1.6 (with VASP's single points, to correct its pressure), 6 runs (97 to 100 atoms): 3,934 to 12,431 s each on 4 vCPUs (AMD EPYC, Intel Xeon).", "r²SCAN+rVV10 relaxation in VASP, 6 runs (97 to 100 atoms): 605 to 1,493 s each on 16 vCPUs (AMD EPYC, Intel Xeon).", "r²SCAN response to a field in VASP, 4 runs (100 atoms): 1,758 to 3,675 s each on 16 vCPUs (AMD EPYC, Intel Xeon).", "r²SCAN+rVV10 force constants in VASP, 4 runs (100 atoms): 603 to 1,205 s each on 16 vCPUs (AMD EPYC, Intel Xeon).", "r²SCAN+rVV10 elastic constants in VASP, 6 runs (97 to 100 atoms): 1,129 to 1,944 s each on 16 vCPUs (AMD EPYC, Intel Xeon).", "HSE06 levels in VASP, 4 runs (100 atoms): 178 to 410 s each on 16 vCPUs (AMD EPYC, Intel Xeon).", "r²SCAN optical spectrum in VASP, 4 runs (100 atoms): 834 to 1,449 s each on 16 vCPUs (AMD EPYC, Intel Xeon).", "r²SCAN response to a field in VASP (again, by damped steps, as the Born charges had missed their sum rule) (100 atoms): 5,952 s on 16 vCPUs (AMD EPYC)."]}